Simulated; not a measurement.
{"formula": "Rb3CeSc2Se6", "space_group": "C2/m", "property": "Bader charges", "method": {"name": "r²SCAN+rVV10, with Bader's analysis of the density", "program": "our DFT code", "known_error": "In our tests on over 100 crystals, our DFT code's and VASP's mean charges of an element differed by 0.01 e in the median, and by about 0.3 e at most, in perchlorates, where our DFT code's match a calculation with all the electrons."}, "notes": ["A Bader charge is not an oxidation state: in a salt it's usually smaller, and in an alloy it also counts how the atoms share the space.", "Our own script averages the atoms' charges, and gives any maximum of the density on a bond between two like atoms of a non-metal or metalloid to those atoms.", "The remaining notes are on the crystal's structure and ground state.", "r²SCAN leaves the 4f electron of trivalent Ce at the Fermi level, which can make an insulator a metal. A partly filled 4f shell has several states in r²SCAN, and a calculation can end in one that is up to 0.1 eV per atom above the lowest.", "Beside the open 4f shell of trivalent Ce, Eu or Yb, the gap in r²SCAN+rVV10 usually opens at the 4f levels, and was 4 to 8 times too narrow in our tests on five oxides.", "r²SCAN+rVV10 can choose the wrong magnetic order, or give one to a crystal that really has none."], "caution": "The crystal's structure or ground state is in some doubt; see the notes after the results.", "structure": {"cell": {"a": 7.158, "b": 12.396, "c": 8.219, "beta": 106.94}, "sites": [["Rb", "2a", 0, 0, 0], ["Rb", "4g", 0, 0.3387, 0], ["Ce", "2d", 0, 0.5, 0.5], ["Sc", "4h", 0, 0.1672, 0.5], ["Se", "4i", 0.209, 0, 0.6908], ["Se", "8j", 0.2419, 0.3226, 0.693]], "relaxed_in": "r²SCAN+rVV10", "starting_structure": "a calculated one from the Alexandria database"}, "values": {"mean_charges_e": {"Rb": 0.78, "Ce": 1.8, "Sc": 1.83, "Se": -1.3}, "mean_basin_volumes_Å3": {"Rb": 27.9, "Ce": 21.1, "Sc": 11.2, "Se": 36.9}}, "ground_state": {"method": "r²SCAN+rVV10", "program": "our DFT code", "energy_above_hull_meV_per_atom": 18, "magnetic_order": "ferromagnetic", "kind_of_order_is_decided_in_this_method": false}, "notes_on_the_results": {"notes": ["The remaining notes are on the crystal's structure and ground state.", "The magnetic order is undecided, since the lowest states are too close to rank with confidence. The spins lie 7.2 Å or more apart and hardly couple, so they would be paramagnetic at all but the lowest temperatures."]}, "run_times": {"this_property": ["Our DFT code, r²SCAN+rVV10 single point with Bader charges (12 atoms, 108 k-points, spin-polarised): 72 s on 16 vCPUs (Intel Xeon)."]}}